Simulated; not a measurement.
{"formula": "In2SnO5", "space_group": "Cmcm", "property": "point defect", "of": {"defect": "O vacancy", "site": ["O", "8f", 0, 0.0503, 0.1158]}, "method": {"name": "HSE06 supercell at one k-point, with the atoms held where r²SCAN left them after a search in PBEsol, and corrected for its size", "program": "VASP 6.6.1, with our DFT code for the band gap and the permittivities, and pydefect 0.10.1 for the correction", "known_error": "Seven anion vacancies' levels were 0.5 eV from measured ones on average."}, "notes": ["Charges from +2 to 0 were calculated, in a supercell of 80 atoms whose images lie 10.5 Å apart. There, at one mean-value k-point, away from Γ, VASP relaxed nine defect structures with PBEsol, and then, with r²SCAN, the best at each charge that the defect held. A relaxation stops, often at its first step in the second functional, once it is predicted to gain under 4 meV more in the first or 8 meV in the second, and that gain is counted. One that runs out of steps may have up to 50 meV left. The size correction (after Kumagai and Oba) uses a static permittivity of 8.4 to 12.8 by axis. Of three sites it is on the one that is lowest at a charge of +2, by 0.22 and 0.33 eV in PBEsol. Its other charges were started only there, and on another site its levels may differ.", "The remaining notes are on the crystal's structure and ground state.", "The gap of an oxide of Zn, Cd, In or tetravalent Sn in r²SCAN is often half the real one."], "caution": "Some of these results are doubtful; see the notes after them.", "values": {"host_band_gap_eV": 2.92, "stable_charges": null, "transition_levels": [{"charges": "+2/0", "above_valence_band_eV": null, "below_conduction_band_eV": null}]}, "structure": {"cell": {"a": 4.019, "b": 10.726, "c": 10.5}, "sites": [["Sn", "4c", 0, 0.182, 0.25], ["In", "8f", 0, 0.1379, 0.5668], ["O", "4c", 0, 0.7451, 0.25], ["O", "8f", 0, 0.0503, 0.1158], ["O", "8f", 0, 0.2995, 0.0866]], "relaxed_in": "r²SCAN", "starting_structure": "a guess, made by putting other elements into a known structure and scaling its cell"}, "ground_state": {"method": "r²SCAN", "program": "our DFT code", "energy_above_hull_meV_per_atom": 58, "magnetic_order": "none"}, "notes_on_the_results": {"notes": ["VASP then ran HSE06 on two of the defect's structures and on the perfect cell, with the atoms held. Those are the states that were stable in r²SCAN or might become so, and the hybrid hasn't tested any other charge. The valence-band top is the perfect cell's highest level, moved by r²SCAN's step from its k-point to the true top, and the gap of 2.9 eV is HSE06's by our DFT code. These values leave out spin–orbit coupling, which hardly changes the ground state's gap.", "As the Fermi level rises through the gap, the defect's charge seems to go from +2 to 0. (+2/0) isn't settled: at a charge of +1, the search for a trapped electron found only one that has at most a quarter of its orbital on any one atom, and whose depth this method can't give. Such a carrier can still be a small polaron that one atom shares with its neighbours. By r²SCAN or r²SCAN+rVV10, with the self-interaction taken out, most that we examined had over two thirds of their orbital on seven atoms. Whatever that state's energy, the charges +2 and 0 cross 2.44 eV above the valence-band top and 0.48 eV below the conduction-band bottom. The charge of 0 may not be stable at all, since the state at a charge of +1 may lie lower. No negative state was found to be stable in the gap.", "Counting from the valence-band top, the study from r²SCAN's energies, in the same gap, has (+2/0) unsettled at 2.29 eV. Not all of that study's levels are settled.", "At a charge of +2, its nearest Sn (at first 1.99 Å away) moves about 0.25 Å outwards, and its 2 nearest In (at first 2.08 to 2.14 Å away) move about 0.25 Å outwards. At a charge of 0, its nearest Sn (at first 1.99 Å away) moves about 0.2 Å inwards, and its 2 nearest In (at first 2.08 to 2.14 Å away) move by up to 0.1 Å outwards and 0.3 Å inwards.", "No run was made at a negative charge, since the search stops where PBEsol shows no level of the defect's own for more electrons, so such a state isn't ruled out.", "HSE06 often makes so wide a gap too narrow, by a few tenths of an eV or, in the widest, by over 2 eV, so levels may lie further from one edge or both than is given, and one just inside the true gap may be missed."]}, "run_times": {"this_property": ["Our DFT code, r²SCAN single point (16 atoms, 48 k-points): 8 s on 4 vCPUs (AMD EPYC).", "Our DFT code, HSE06 single point with band energies (16 atoms, 81 k-points, bands at 3 k-points): 2.0 min on 16 vCPUs (AMD EPYC).", "Our DFT code, r²SCAN single point with band energies (16 atoms, 96 k-points, bands at 4 k-points): 9 s on 4 vCPUs (AMD EPYC).", "Our DFT code, r²SCAN DFPT Γ-point phonons, permittivity and Born charges with their ground state (16 atoms, 80 k-points, further k-points of its own for the field's response): 72 s on 16 vCPUs (AMD EPYC).", "pydefect, finite-size charge corrections, 14 runs: 2 to 7 s each on 4 vCPUs, summing to 45 s.", "Its runs, timed or not, include those on the perfect crystal, and the semilocal search for the defect's structures."]}}